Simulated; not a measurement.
{"formula": "KSeBr3", "space_group": "P2_1/m", "property": "band gap", "method": {"name": "HSE06, without phonons or spin–orbit coupling, but for the values that name the coupling", "program": "dft", "known_error": "In our tests on 150 semiconductors to which it gave 1 to 4 eV, HSE06 missed the measured gap by 0.3 eV on average, and was up to about 1 eV too narrow in ionic ones."}, "notes": ["Coordinates of k are in the reciprocal axes of the conventional cell."], "caution": "The crystal's structure or ground state is in some doubt; see the notes after the results.", "structure": {"cell": {"a": 5.046, "b": 8.397, "c": 7.52, "beta": 96.14}, "sites": [["K", "2e", 0.2258, 0.25, 0.6572], ["Se", "2a", 0, 0, 0], ["Br", "2e", 0.7363, 0.25, 0.0886], ["Br", "4f", 0.2709, 0.4999, 0.314]], "relaxed_in": "r²SCAN+rVV10", "starting_structure": "a calculated one from the Alexandria database"}, "values": {"band_gap_eV": 2.77, "gap_type": "indirect", "valence_top_at": "zone-boundary point k = (0.5, 0, 0)", "conduction_bottom_at": "zone-boundary point k = (0, 0, 0.5)", "least_direct_gap_eV": 2.89, "least_direct_gap_at": "zone-boundary point k = (0.5, 0, 0)", "band_gap_with_spin_orbit_eV": 2.74}, "ground_state": {"method": "r²SCAN+rVV10", "program": "dft", "energy_above_hull_meV_per_atom": 70, "band_gap_eV": 2.02, "magnetic_order": "none"}, "notes_on_the_results": {"notes": ["The gap with spin–orbit coupling is HSE06's, less the 0.03 eV that the coupling takes from the gap in r²SCAN on this structure.", "The remaining notes are on the crystal's structure and ground state.", "Learned potentials relaxed some other structures of this formula and put them higher, and DFT didn't calculate them, so one may still be lower."]}, "run_times": {"this_property": ["HSE06 single point with band energies (10 atoms, 36 k-points, bands at 8 k-points): 14 s on 16 vCPUs (Intel Xeon).", "r²SCAN single point, 2 runs (10 atoms): 13 s (36 k-points) and 23 s (144 k-points) on 4 vCPUs (Intel Xeon).", "r²SCAN single point with band energies (10 atoms, 36 k-points, bands at 95 k-points): 16 s on 16 vCPUs (Intel Xeon).", "r²SCAN single point with band energies, 2 runs (10 atoms, 36 k-points): 11 s (bands at 11 k-points) and 20 s (bands at 29 k-points) on 4 vCPUs (Intel Xeon).", "r²SCAN+SOC single point with band energies (10 atoms, 36 k-points, with a search for the band edges over many further k-points): 10 s on 16 vCPUs (Intel Xeon).", "Together these used 15 vCPU-minutes.", "Of these, the runs added for a study of the band edges with spin–orbit coupling (methods run: r²SCAN, r²SCAN+SOC) used 11 vCPU-minutes.", "A calculation may also rest on runs that weren't added for it."]}}